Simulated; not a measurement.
{"formula": "Er(BH4)3", "space_group": "Fm-3c", "property": "band gap", "method": {"name": "HSE06, without phonons or spin–orbit coupling", "program": "our DFT code", "known_error": "In our tests on crystals other than halides to which it gave 4 to 6 eV, HSE06 missed 14 measured band gaps by 0.4 eV on average, nearly always too narrow, and 28 edges of absorption by as much, either way."}, "notes": ["Real 4f levels can lie within the gap, and absorb light below it.", "The remaining notes are on the crystal's structure and ground state.", "Er is calculated as trivalent, with its 4f electrons held in the core, so their moment and levels are left out. Its PAW file is pslibrary's, regenerated with an added f projector that was set by agreement with VASP."], "structure": {"cell": {"a": 10.869}, "sites": [["Er", "8b", 0, 0, 0], ["B", "24c", 0.25, 0, 0], ["H", "96i", 0, 0.0936, 0.1878]], "relaxed_in": "r²SCAN", "starting_structure": "a calculated one from the Alexandria database"}, "values": {"band_gap_eV": 5.97, "gap_type": "direct", "valence_top_at": "Γ", "conduction_bottom_at": "Γ", "least_direct_gap_eV": 5.97}, "ground_state": {"method": "r²SCAN", "program": "our DFT code", "energy_above_hull_meV_per_atom": 0, "band_gap_eV": 5.18, "magnetic_order_without_4f_moments": "none"}, "run_times": {"this_property": ["Our DFT code, HSE06 single point with band energies (32 atoms, 16 k-points, bands at 2 k-points): 60 s on 16 vCPUs (Intel Xeon)."]}}